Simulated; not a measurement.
{"formula": "Cr3FeNi12", "space_group": "P4/mmm", "property": "relaxed structure and formation energy", "method": {"name": "r²SCAN", "program": "dft", "known_error": "On magnetic metals in our tests, it missed measured formation enthalpies by 0.08 eV per atom and volumes by 2% on average. Its competing phases and elements may have used any of our builds. Put on one zero, their energies agreed within 0.13 meV per atom in nine of ten, but about one magnetic run in fifty ended in another state."}, "notes": ["A learned potential took the relaxation's first steps, and DFT finished it. No distortion of lower symmetry was looked for, except any that an order of spins or orbitals brings, so the crystal may be unstable against one.", "The hull is built from a list of measured and predicted phases of these elements, in the same method. Most of those were relaxed by a learned potential and then loosely by DFT, which in a few left the potential's cell as it was.", "In our tests the cohesive energies of 22 transition metals missed by 0.4 eV per atom on average, and a compound carries its elements' errors in proportion.", "The states at the Fermi level are averaged over about 0.1 eV.", "A label such as Cr1 counts that element's sites, in the structure's order.", "The formation energy is relative to antiferromagnetic bcc Cr, ferromagnetic bcc Fe and ferromagnetic fcc Ni.", "Our list of phases has no other structure of this formula, so none was compared.", "r²SCAN puts the magnetic metals Cr, Fe and Co too low in energy beside many of their compounds, so one that has been made can seem unstable, most of all where that element is among its competing phases. In our tests, the formation energies of CoSb, Co₂P, Zr₂Co, HfCo₂, FeGe, FeSi and Cr₃Si lay about 0.1 to 0.2 eV per atom above measured ones, but those of Pt's alloys with Cr or Fe (CrPt₃, FePt, FePt₃ and Fe₃Pt) lay about as far below.", "r²SCAN can give a metal moments that are too large, or that the real one lacks, and can choose the wrong order."], "structure": {"cell": {"a": 3.525, "c": 14.114}, "sites": [["Cr", "1a", 0, 0, 0], ["Cr", "2g", 0, 0, 0.2491], ["Fe", "1b", 0, 0, 0.5], ["Ni", "1c", 0.5, 0.5, 0], ["Ni", "1d", 0.5, 0.5, 0.5], ["Ni", "2h", 0.5, 0.5, 0.251], ["Ni", "4i", 0, 0.5, 0.1255], ["Ni", "4i", 0, 0.5, 0.3771]], "relaxed_in": "r²SCAN", "before_relaxation": {"source": "a calculated one from the Alexandria database", "space_group": "P4/mmm", "cell": {"a": 3.546, "c": 14.21}, "sites": [["Cr", "1a", 0, 0, 0], ["Cr", "2g", 0, 0, 0.2502], ["Fe", "1b", 0, 0, 0.5], ["Ni", "1c", 0.5, 0.5, 0], ["Ni", "1d", 0.5, 0.5, 0.5], ["Ni", "2h", 0.5, 0.5, 0.2502], ["Ni", "4i", 0, 0.5, 0.1257], ["Ni", "4i", 0, 0.5, 0.3756]]}}, "values": {"formation_energy_eV_per_atom": -0.011, "energy_above_hull_meV_per_atom": 23, "cohesive_energy_eV_per_atom": 4.45, "band_gap_eV": 0.0, "states_at_fermi_level_per_eV_per_atom": 1.06, "unenhanced_sommerfeld_coefficient_mJ_per_K2_per_mol_of_atoms": 2.51, "density_g_per_cm3": 8.68, "volume_Å3_per_atom": 10.96, "magnetic_order": "ferromagnetic", "kind_of_order_is_decided_in_this_method": true, "net_moment_μB_per_formula_unit": 14.58, "dimensions_of_bonding": 3, "is_polar": false, "nearest_neighbours_Å": {"Fe–Ni": 2.47, "Ni–Ni": 2.47, "Cr–Ni": 2.48}, "neighbours": {"Cr1 and Cr2": "12 Ni at 2.48 to 2.52 Å [cuboctahedron]", "Fe": "12 Ni (8 at 2.47 and 4 at 2.49 Å) [cuboctahedron]", "Ni1, Ni3 and Ni4": "4 Cr at 2.48 to 2.50 Å and 8 Ni at 2.49 to 2.50 Å [cuboctahedron]", "Ni2": "8 Ni at 2.47 Å and 4 Fe at 2.49 Å [cuboctahedron]", "Ni5": "2 Fe at 2.47 Å, 8 Ni (2 at 2.47, 4 at 2.49 and 2 at 2.50 Å) and 2 Cr at 2.52 Å [cuboctahedron]"}, "shortest_distances_of_other_pairs_Å": {"Cr–Cr": 3.52, "Fe–Fe": 3.52, "Cr–Fe": 3.54}, "lowest_mixture_of_other_formulas": [{"formula": "FeNi8", "space_group": "I4/mmm", "share_of_atoms": 0.562, "formation_energy_eV_per_atom": -0.06, "structure_is_from": "Alexandria"}, {"formula": "Ni", "share_of_atoms": 0.25}, {"formula": "Cr", "share_of_atoms": 0.188}], "energy_above_that_mixture_meV_per_atom": 23}, "run_times": {"relaxation_and_ground_state": ["The learned potential PET-OMat, first guess at the structure, which DFT may not use (16 atoms): 9 s on 4 vCPUs (AMD EPYC).", "r²SCAN single point, 10 runs (16 atoms): from 20 s (196 k-points, light settings) to 56 s (196 k-points, spin-polarised, light settings) on 4 vCPUs, summing to 5.0 min.", "r²SCAN single point, 10 runs (spin-polarised): from 23 s (32 atoms, 100 k-points, light settings) to 62 s (32 atoms, 128 k-points, light settings) on 16 vCPUs (AMD EPYC), summing to 6.6 min.", "r²SCAN relaxation, 2 runs (16 atoms, 256 k-points, spin-polarised, 5 steps): 30 s each on 16 vCPUs (AMD EPYC).", "r²SCAN single point with band energies (16 atoms, 1,176 k-points, bands at 141 k-points, spin-polarised): 62 s on 16 vCPUs (AMD EPYC).", "Together these used 2.6 vCPU-hours."]}}